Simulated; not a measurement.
{"formula": "MnH10C8O12", "space_group": "P-1", "property": "band gap and magnetic moments under pressure", "method": {"name": "r²SCAN+U+rVV10 (U = 1.7 eV on Mn), from cells of slightly less and more volume with the shape and atoms relaxed, at 0 K", "program": "dft", "known_error": "In our tests of r²SCAN on nine mostly stiff crystals without moments, the gap's dE/d ln V was on average 1.0 eV from the measured one and its dE/dP 7 meV per GPa, though a soft crystal's error per GPa can be many times that, and those tests say nothing of a magnet's slopes."}, "notes": ["Its molecules, chains or layers are only weakly bound to one another, so the modulus, and any slope per GPa, is rough.", "The remaining notes are on the crystal's structure and ground state.", "In our tests on oxides of divalent Mn or Ni, the gap in r²SCAN with a U was mostly too narrow, by up to 1.8 eV.", "r²SCAN+U+rVV10 can choose the wrong magnetic order, or give one to a crystal that really has none."], "caution": "Some of these results are doubtful; see the notes after them.", "values": {"gap_slope_with_pressure_meV_per_GPa": -226, "gap_slope_with_log_volume_eV": 5.08, "least_direct_gap_slope_with_log_volume_eV": null, "log_moment_slope_with_log_volume": 0.0, "hydrostatic_bulk_modulus_GPa": 22.5}, "structure": {"cell": {"a": 5.072, "b": 7.317, "c": 8.834, "alpha": 65.34, "beta": 76.58, "gamma": 75.24}, "sites": [["Mn", "1a", 0, 0, 0], ["H", "1b", 0, 0, 0.5], ["H", "1g", 0, 0.5, 0.5], ["H", "2i", 0.088, 0.3886, 0.8602], ["H", "2i", 0.1834, 0.2996, 0.0369], ["H", "2i", 0.2402, 0.823, 0.2842], ["H", "2i", 0.4692, 0.7747, 0.1441], ["C", "2i", 0.3285, 0.3148, 0.2833], ["C", "2i", 0.3692, 0.3325, 0.4359], ["C", "2i", 0.3654, 0.7984, 0.5661], ["C", "2i", 0.4, 0.822, 0.7159], ["O", "2i", 0.1421, 0.3764, 0.1953], ["O", "2i", 0.1934, 0.2664, 0.9373], ["O", "2i", 0.1828, 0.8744, 0.4678], ["O", "2i", 0.2276, 0.4157, 0.5356], ["O", "2i", 0.2698, 0.9246, 0.7995], ["O", "2i", 0.2689, 0.7992, 0.1801]], "relaxed_in": "r²SCAN+U+rVV10 (U = 1.7 eV on Mn)", "starting_structure": "a measured one from the Crystallography Open Database"}, "ground_state": {"method": "r²SCAN+U+rVV10", "program": "dft", "energy_above_hull_meV_per_atom": 197, "band_gap_eV": 2.73, "magnetic_order": "ferromagnetic", "kind_of_order_is_decided_in_this_method": false}, "notes_on_the_results": {"notes": ["With 2% less and more volume (steps of 0.02 in ln V), and the shape and atoms relaxed, in the same magnetic order, the pressure changes by +0.48 and −0.42 GPa, which is a bulk modulus of 22.5 GPa. Each 1% of volume changes a by 0.32%, b by 0.45% and c by 0.15%, and the angles too.", "The r²SCAN+U+rVV10 gap changes by −105 meV when squeezed and by +98 meV when stretched, so dE/d ln V is 5.08 eV and dE/dP is −226.0 meV per GPa.", "The least direct gap changes by −89 meV when squeezed and by +62 meV when stretched. Those make no single slope. The squeezed side alone gives a dE/d ln V of 4.47 eV and the stretched side 3.08, and neither counts as a result.", "The integral of the spin density's size, which is 0.16 μB per atom, changes by 0.00% when squeezed and by 0.00% when stretched, so d ln m/d ln V is 0.00. The net moment doesn't change.", "The remaining notes are on the crystal's structure and ground state.", "Its volume ends 6% smaller than in the measured structure from which it began. The calculation leaves out thermal and zero-point expansion.", "The magnetic order is undecided, since the lowest states are too close to rank with confidence.", "The gap depends on the order: in r²SCAN+U+rVV10 and on the same k-points, another state, with opposed spins and no net moment, has a gap that is 0.07 eV wider."]}, "run_times": {"this_property": ["r²SCAN+U+rVV10 relaxation in a fixed cell, 11 runs (31 atoms, 150 k-points, spin-polarised): from 34 s (1 step) to 1.9 min (7 steps) on 16 vCPUs, summing to 14 min.", "r²SCAN+U+rVV10 single point with band energies, 3 runs (31 atoms, 150 k-points, bands at 84 k-points, spin-polarised): 29 to 33 s each on 16 vCPUs (AMD EPYC), summing to 93 s.", "Together these used 4.0 vCPU-hours."]}}